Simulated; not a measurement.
{"film": "amorphous In–Ga–Sn–Zn oxide (In:Ga:Sn:Zn = 2:1:1:2)", "defect": "one added H", "series": "Added H atoms in amorphous In–Ga–Sn–Zn oxide (In:Ga:Sn:Zn = 2:1:1:2), from site to site", "method": "Plane-wave PAW DFT in our DFT code, at the one k-point (¼, ¼, ¼) and at the film's own fixed lattice. r²SCAN found the structures, with the middle of a smooth cutoff at 330 eV in the searches and then at 540 eV. HSE06, DD-PBE0 and HISS are single points at those structures, at 510 eV. DD-PBE0 has 1/ε∞ = 0.259 of exact exchange, by the film's calculated ε∞, and HISS is a double range-separated hybrid. An even number of electrons was relaxed without spin, and then tested for a lower magnetic state in r²SCAN, but in the hybrids only at saddles with a narrow gap. \"HSE06, relaxed\" is no single point, but has each structure converged again in HSE06. At each charge DFT relaxed starting structures about the site, and for a full shell that stayed there a learned potential proposed more. The lowest form at the site was taken, which needn't be the lowest in the cell. Where hops were searched, it then settled, step by step, into any lower minimum that it reaches with its electrons kept, either over less than 0.2 eV or, if that minimum is no hop away, by a way no higher than its lowest hop. Values are for the settled form unless they say otherwise. H was searched throughout one sphere, of radius 3.5 Å about an O, so its forms lie at different places. At +1 it's a hydroxyl. At −1 it was searched as H⁻ on metal, and separately as a hydroxyl beside two electrons that metals trap within 4.2 Å of the H, and a level takes the lower of those in each method unless it says otherwise. That second search mostly began by drawing two metals together as the O between them made way, or by making room for a lone pair on any Sn, Sb or Ge. It had no learned potential, hops or settling, so how fast its form arises is unknown, and charge 0 wasn't started from it. A formation energy has the Fermi level at the conduction edge, counts O from ½O₂ and H from ½H₂ at rest, and has Kumagai and Oba's correction for a charge's images. A level (q/q′) is the Fermi level at which those charges tie. Levels are counted from the same method's conduction edge in the perfect cell, with its atoms at rest, so a negative one is in the gap and a positive one in the band. That edge is at Γ, from a 2×2×2 mesh. Electrons that spread over more than a quarter of the atoms are the band's, and give no value. Atoms' shares and charges, lengths and harmonic wavenumbers are r²SCAN's. A free energy adds the ideal gas and three modes for each atom that comes or goes, and no other change in the film's vibrations or edges. To see whether the glass itself had relaxed, each full shell's form was undone, with any missing O put back in the best of up to 25 holes. A form one hop away wasn't, and may include such a gain. It's the end of one of the lowest few hops, and others may end lower. A metal counts as bonded to O and to H within 2.65 and 2.45 Å for In, 2.35 and 2.2 Å for Ga, 2.6 and 2.35 Å for Sn and 2.5 and 2.25 Å for Zn. A bond to O is broken or made if it passes that by 0.15 Å on both sides. Coordinates are in Å from the O, the vacant site, the H or the middle of two H.", "film's_making": "The film is modelled by 6 cubic and periodic cells of 145 atoms, with no surface and no hydrogen of their own. They're fully oxidised (In at +3, Ga at +3, Sn at +4, Zn at +2), so no cation dopes them, and they have no carriers. A learned potential cooled each from a melt, at 30 K/ps from 1,900 to 700 K, at no pressure. Its cations began mixed at random, and cells so small can't show whether they would separate. 1 more of this film's cells was dropped for beginning to crystallise. r²SCAN relaxed the cells to zero pressure, though a cube keeps a shear stress, mostly of 1 to 2 GPa, and aged them: it put a vacancy (neutral, and +2) or a proton at each O, or a hydride beside each metal atom, relaxed, undid that and relaxed again, and kept forms that were over 0.04 eV lower with no O–O or metal–metal bond. A wider search can still find lower ones. A sputtered or ALD film isn't made so, and its structure may differ.", "known_errors": "A random sample of defects was repeated, across some tens of amorphous oxides of In or Sn with various other cations. At the same structures, 34 r²SCAN levels differed in VASP by 0.03 eV, and 70 formation energies by 0.05 (root mean squares; 2 and 4% of the gap). From each method's conduction edge, 136 levels lay on average 0.53 eV higher in r²SCAN than in the RPA with G₀W₀'s edge, and 0.38 higher in HSE06 (20 and 14% of G₀W₀'s gap). DD-PBE0's and HISS's differed from the RPA's by 2 and 4% of it (root mean squares), though their gaps are 19 and 23% wider. None of those was a one-electron level, or that of a hydroxyl's own search. At 16 sites in ten oxides with other cations than In, Ga and Zn, about 50% more starts were added to r²SCAN's search for a hydroxyl at −1. Fourteen kept their energy within 0.05 eV. One came out 0.09 eV higher, and one 0.74 lower, which lowers its level by about a third of r²SCAN's gap. The following tests are of the same methods in amorphous In–Ga–Zn oxides. At 34 sites r²SCAN's search was repeated with twice the effort and another seed. Of their 60 forms, 49 kept their energy within 0.05 eV. Seven came out lower, by up to 0.4 eV (about 30% of r²SCAN's gap), and four higher, by up to 0.75. Forms in five compositions were relaxed again in cells eight times as large, in r²SCAN at the lower cutoff and with no new search. Some bare vacancies then gave their electrons to the band, and fell by 0.4 to 1.5 eV (30% of r²SCAN's gap or more), so the small cell can hold forms that a film wouldn't. They were all three neutral ones whose filled level lay within 0.3 eV of the conduction edge, three of 13 from there to 0.7, and seven of nine at +1 within 0.6, but none of 13 deeper forms. With electrons kept at the defect, 39 levels moved by 0.05 eV (root mean square; 4% of that gap), and 81 formation energies by 0.06, but 20 others, in which more than five atoms move over 0.5 Å, by 0.18 (15%). Those tests were made before the hydroxyl was searched at −1. With about twice the starts its energy stayed within 0.05 eV at 17 of 24 sites, fell at six, by up to 0.3 eV (about 25% of r²SCAN's gap), and rose at one, by 0.4. A site then also starts from the whole cell's other minima, which lowered about one in eight, by a median of 0.3 eV and up to 1.2. Others may be missed by as much. In cells eight times as large, 20 forms with two electrons trapped beside one H were relaxed again too. Five of the nine whose filled level lay over r²SCAN's conduction edge or within 0.3 eV of it gave them to the band, but none of 11 deeper ones. With their electrons kept, their levels moved by 0.05 eV (root mean square; 3% of r²SCAN's gap). With the hydroxyl, 13 r²SCAN levels differed in VASP by 0.02 eV (2% of the gap), and 11 lay on average 0.57 eV over the RPA's, HSE06's 0.36 over, DD-PBE0's 0.04 under and HISS's 0.06 over (19, 12, 1 and 2% of G₀W₀'s gap). The correction for images puts its whole charge at the H, which by a model of two point charges lowers its level by about 0.02 eV.", "lab_check": "Nothing that this method gives for defects in this film has been checked against measurements. Against six measured amorphous oxides with Sn or Mg, HSE06's gaps were on average 31% too narrow, and HISS's and DD-PBE0's 12 and 15% off (root mean squares). What follows is of the same method in oxides of In, Ga and Zn alone. We found no measured thermodynamic level or formation energy of this defect in an amorphous film, so those and their trends with composition are unchecked. r²SCAN and HSE06 make H a shallow donor in crystalline ZnO, In₂O₃ and β-Ga₂O₃, as H or muonium is observed to be, while DD-PBE0 and HISS put its (+1/−1) level 0.3 eV under β-Ga₂O₃'s conduction edge. In dense amorphous InGaZnO₄ each method makes the lowest H⁺ stabler than the lowest H⁻ up to the conduction edge, in all eight cells, and in HSE06 no neutral atom was stable at any of 58 sites, as measured carriers and muons imply. A hydroxyl beside two trapped electrons, which was searched after that check, is stabler than the cell's lowest H⁺ at the edge in one of them in DD-PBE0 and HISS, and in none in r²SCAN or HSE06. With no bar set, H⁻'s filled level there (at the 50 or so sites where it stood out from the valence band) was on average 27% shallower in HSE06 than a measured state that grows with H but may be OH's, and 3 to 6% deeper in HISS and DD-PBE0. Five of hydrogen's harmonic wavenumbers in crystalline ZnO and In₂O₃ were 5.3% from measured ones in r²SCAN (root mean square, with the stretches' anharmonicity taken out), which just misses our bar of 5%. HSE06's gap of amorphous InGaZnO₄ is 21% under measured ones, and DD-PBE0's and HISS's are 8 to 9% over.", "cell": {"atoms": "In20 Ga10 Sn10 Zn20 O85", "side_Å": 12.19, "film's_density_g/cm³": 6.36}, "site": "cell 3, site 74, an O that was chosen at random, apart from its cell's others", "cell's_gap_eV": {"r²SCAN": 1.31, "HSE06": 2.4, "DD-PBE0": 3.19, "HISS": 3.33, "HSE06, relaxed": 2.49}, "calculated_static_permittivity_in_the_correction": 14.9, "charges": [{"charge": "+1", "starting_structures": "56, of which 16 went to another place or bonding", "hydrogen_is": "a hydroxyl", "hydrogen": [{"nearest_O_Å": 0.995, "next_O_Å": 1.73, "between_those_O_Å": 2.71, "nearest_O's_metals": "Zn at 2.03 Å (4 O), In at 2.27 Å (6 O), In at 2.39 Å (6 O)", "Bader_charge_e": 0.61}], "from_the_chosen_site_Å": 3.72, "film's_change": {"furthest_move": "In by 0.32 Å"}, "atoms_within_3.5_Å_xyz": "H 0.00 0.00 0.00; O -0.09 -0.98 0.14; O -0.09 1.64 -0.53; Zn -0.43 -1.06 2.14; In 1.21 0.76 -2.08; In -2.33 -1.14 -0.20; O 2.60 -0.26 -0.81; In 1.41 -2.30 -1.17; O -2.33 -0.64 1.81; O 1.88 0.64 2.40; Zn -1.72 2.06 -1.67; Ga -0.23 3.13 0.50; O 0.81 -1.29 -2.81; O -3.08 0.89 -0.87; In 3.10 -0.67 1.26; O -2.19 -1.55 -2.17", "H's_wavenumbers_cm⁻¹": [3126, 1157, 954], "formation_energy_eV": {"r²SCAN": -1.11, "HSE06": -0.96, "DD-PBE0": -0.62, "HISS": -0.6, "HSE06, relaxed": -0.92}, "of_which_the_images'_correction_in_r²SCAN_eV": 0.11, "to_add_for_a_free_energy_eV": {"for its H, against 0.05 bar of H₂": {"100 °C": 0.44, "250 °C": 0.57}}}, {"charge": "0", "searched_without": "any start from the hydroxyl beside trapped electrons, which with one electron may be a form too, and the lowest", "starting_structures": "2, of which 1 gave electrons to the conduction band", "hydrogen_is": "H on metal", "hydrogen": [{"nearest_O_Å": 2.146, "its_metals": "Zn at 1.73 Å (4 O), Sn at 1.94 Å (5 O)", "Bader_charge_e": -0.3}], "from_the_chosen_site_Å": 3.14, "film's_change": {"furthest_move": "O by 1.54 Å", "move_over_0.5_Å": "2 O", "bonds_broken": "1 Ga–O, 1 Sn–O and 1 Zn–O", "bonds_made": "1 Sn–O and 2 Zn–O"}, "formation_energy_eV": {"r²SCAN": 2.53, "HSE06": 3.0, "DD-PBE0": 3.03, "HISS": 3.25}}, {"charge": "−1", "searched_as": "H⁻ on metal", "starting_structures": "45, of which 11 went to another place or bonding and 10 gave electrons to the conduction band", "hydrogen_is": "H on metal", "hydrogen": [{"nearest_O_Å": 2.587, "its_metals": "Sn at 1.75 Å (5 O), In at 2.35 Å (5 O)", "Bader_charge_e": -0.4}], "from_the_chosen_site_Å": 3.78, "film's_change": {"furthest_move": "O by 1.81 Å", "move_over_0.5_Å": "4 O and 3 Zn", "bonds_broken": "1 In–O, 1 Ga–O, 2 Sn–O and 3 Zn–O", "bonds_made": "3 In–O and 6 Zn–O"}, "atoms_within_3.5_Å_xyz": "H 0.00 0.00 0.00; Sn -1.43 0.67 0.77; In -0.65 -2.07 -0.93; O 1.41 -1.81 -1.20; O 1.45 -0.83 2.02; O -2.29 -1.22 0.37; O -0.62 2.48 1.20; O -2.10 1.66 -0.97; O 2.62 0.78 -0.89; Sn 2.81 0.11 1.01; O -1.39 -0.21 2.75; O -1.31 -1.18 -2.62; Zn 2.08 -0.40 -2.45; O -0.38 -3.09 0.95; Zn -1.92 0.60 -2.58", "H's_wavenumbers_cm⁻¹": [1746, 780, 620], "formation_energy_eV": {"r²SCAN": 1.3, "HSE06": 1.14, "DD-PBE0": 0.79, "HISS": 0.7, "HSE06, relaxed": 1.09}, "of_which_the_images'_correction_in_r²SCAN_eV": 0.11}, {"charge": "−1", "searched_as": "a hydroxyl beside two trapped electrons", "starting_structures": "117, of which 19 went to another place or bonding, 67 gave electrons to the conduction band and 4 trapped their charge elsewhere in the film", "hydrogen_is": "a hydroxyl", "hydrogen": [{"nearest_O_Å": 1.017, "next_O_Å": 1.58, "between_those_O_Å": 2.58, "nearest_O's_metals": "Sn at 2.08 Å (6 O), Zn at 2.08 Å (5 O), In at 2.43 Å (6 O)", "Bader_charge_e": 0.61}], "trapped_electrons": {"of_the_highest_filled_level": "Sn with 3 O has 33% (and gains 1.08 e)"}, "from_the_chosen_site_Å": 2.99, "film's_change": {"furthest_move": "O by 1.71 Å", "move_over_0.5_Å": "3 O, 2 In and 2 Zn", "bonds_broken": "3 In–O, 1 Ga–O, 2 Sn–O and 3 Zn–O", "bonds_made": "4 In–O and 4 Zn–O"}, "atoms_within_3.5_Å_xyz": "H 0.00 0.00 0.00; O -0.47 0.40 -0.81; O 1.02 -0.35 1.16; Zn 1.16 1.67 -0.68; Sn -1.52 -1.18 -1.66; O -1.47 -2.06 0.38; O -0.45 2.38 0.84; In -0.02 1.02 2.55; In 0.30 -2.20 1.73; O 2.69 0.43 -0.79; In -2.31 1.76 0.02; O 0.19 -2.08 -2.12; Sn 2.11 -1.70 -1.42; O -2.41 0.66 1.87; O -3.15 -0.23 -0.87; O 1.83 2.04 1.99; In 3.09 0.46 1.35; O -0.60 -1.07 3.21", "H's_wavenumbers_cm⁻¹": [2689, 1272, 996], "trapped_electrons'_Kohn–Sham_level_eV": {"r²SCAN": -0.44, "HSE06": -1.04, "DD-PBE0": -1.77, "HISS": -1.59, "HSE06, relaxed": -1.12}, "formation_energy_eV": {"r²SCAN": 0.63, "HSE06": 0.36, "DD-PBE0": 0.01, "HISS": 0.0, "HSE06, relaxed": 0.32}, "of_which_the_images'_correction_in_r²SCAN_eV": 0.11, "relaxed_at_+1,_in_r²SCAN_at_the_lower_cutoff": {"over_the_form_given_at_+1_eV": 0.86, "film's_furthest_atom_from_its_first_place_Å": 2.64}}], "level_(+1/−1)_from_the_conduction_edge_eV": {"r²SCAN": 0.87, "HSE06": 0.66, "DD-PBE0": 0.32, "HISS": 0.3, "HSE06, relaxed": 0.62}, "that_level_with_each_form_at_−1_eV": {"searched as H⁻ on metal": {"r²SCAN": 1.21, "HSE06": 1.05, "DD-PBE0": 0.7, "HISS": 0.65, "HSE06, relaxed": 1.0}, "searched as a hydroxyl beside two trapped electrons": {"r²SCAN": 0.87, "HSE06": 0.66, "DD-PBE0": 0.32, "HISS": 0.3, "HSE06, relaxed": 0.62}}, "stable_charge_at_the_conduction_edge,_before_any_hop": {"r²SCAN": "+1", "HSE06": "+1", "DD-PBE0": "+1", "HISS": "+1", "HSE06, relaxed": "+1"}, "those_methods_agree_on_it": true, "notes": ["At charge +1, it settled outside the places or the bonding that were searched, and the values are for where it went.", "At charge 0, in relaxed HSE06, the electrons lie in the conduction band, so there is no value.", "At charge 0, the program warns of gap_may_close in relaxed HSE06.", "At charge 0, relaxing in HSE06 led to another structure, with a move of 1.7 Å, so that has no value.", "In the first form at −1, it settled outside the places or the bonding that were searched, and the values are for where it went.", "In the first form at −1, the film doesn't go back once the defect is undone, but in r²SCAN stays 0.39 eV over where it began.", "In the second form at −1, the film doesn't go back once the defect is undone, but in r²SCAN stays 0.41 eV over where it began."], "note_on_the_runs": "A run of rough relaxations has up to four, with the time of all and the steps of the longest.", "run_times": ["rough r²SCAN relaxations of a search, in our DFT code, 66 runs (145 to 146 atoms): 57 to 2,105 s each on 4 vCPUs (AMD EPYC, Intel Xeon).", "relaxations with a learned potential, and not DFT, 2 runs (146 atoms): 5 s each on one shared H100.", "r²SCAN relaxation and single point, in our DFT code, 7 runs (145 to 146 atoms): 116 to 1,545 s each on 8 vCPUs (AMD EPYC, Intel Xeon).", "single points in HSE06, DD-PBE0, HISS, with the search for lower states, in our DFT code, 5 runs (145 to 146 atoms): 40 to 114 s each on one H100.", "HSE06 relaxation and single point, in our DFT code, 5 runs (145 to 146 atoms): 22 to 57 s each on one H100.", "r²SCAN force constants by finite differences, in our DFT code, 3 runs (146 atoms): 408 to 739 s each on 8 vCPUs (AMD EPYC, Intel Xeon).", "the molecule H₂ in each method, in our DFT code (2 atoms): 61 s on one H200.", "single points in r²SCAN, HSE06, DD-PBE0, HISS, with the search for lower states, in our DFT code (145 atoms): 113 s on one H100.", "single points in HSE06, with the search for lower states, in our DFT code (145 atoms): 32 s on one H100."]}